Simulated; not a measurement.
{"formula": "C4S3Cl4", "space_group": "P-1", "property": "orbital make-up of the electronic states", "method": {"name": "r²SCAN+rVV10, with Löwdin's projections of the states", "program": "our DFT code", "known_error": "In our tests on 61 crystals, our DFT code and VASP agreed within 0.05 eV on a centre and 1 point on a share nine times in ten, but another choice of orbitals often changes a share by 10 to 60% of itself, and typically moves a centre by 0.1 eV, or by 0.3 for an early metal's d and 0.7 for a metal's p."}, "notes": ["Our DFT code projects the states on free atoms' orbitals, made orthogonal by Löwdin's method, and our own script averages over energy, so counts and shares are approximate.", "A shell's centre is the mean energy of the middle 80% of its filled states, over all its element's atoms, and its marks are the means around their 10% and 90% points. Its count includes its share of the bonds, so a formally empty shell has one too.", "Energies are from the valence-band top, and states are counted down to −17 eV. A shell may have gaps between its marks, so its centre is a mean and needn't be a level. Weight in a distant band can pull a mark far out, and the centre too.", "The shares of the highest filled and the lowest empty state are means over any states that are degenerate with them. Those within 0.3 eV can differ, since a flatter band nearby can outweigh that state.", "The rest of the states lies in shells that aren't named, such as most elements' outer s, or in no orbital, as between the atoms."], "caution": "The crystal's structure or ground state is in some doubt; see the notes after the results.", "structure": {"cell": {"a": 7.455, "b": 7.835, "c": 8.564, "alpha": 109.25, "beta": 103.42, "gamma": 97.31}, "sites": [["C", "2i", 0.159, 0.3276, 0.3608], ["C", "2i", 0.1888, 0.3925, 0.5457], ["C", "2i", 0.2251, 0.4669, 0.31], ["C", "2i", 0.2763, 0.5778, 0.625], ["S", "2i", 0.0439, 0.1076, 0.2143], ["S", "2i", 0.1161, 0.2569, 0.653], ["S", "2i", 0.3228, 0.6763, 0.4815], ["Cl", "2i", 0.2174, 0.4519, 0.107], ["Cl", "2i", 0.2589, 0.9644, 0.2298], ["Cl", "2i", 0.3362, 0.7108, 0.8382], ["Cl", "2i", 0.3573, 0.1628, 0.728]], "relaxed_in": "r²SCAN+rVV10", "starting_structure": "a measured one from the Crystallography Open Database"}, "values": {"filled_shells": {"C 2p": {"electrons_per_atom": 3.0, "centre_eV": null, "lower_mark_eV": null, "upper_mark_eV": -1.2}, "S 3p": {"electrons_per_atom": 3.8, "centre_eV": -3.59, "lower_mark_eV": null, "upper_mark_eV": -0.2}, "Cl 3p": {"electrons_per_atom": 5.1, "centre_eV": -3.53, "lower_mark_eV": -7.0, "upper_mark_eV": -1.4}}, "shares_within_0.3_eV_of_the_valence_band_top_percent": {"S 3p": 69, "Cl 3p": 24, "C 2p": 5, "the rest": 3}, "shares_within_0.3_eV_of_the_conduction_band_bottom_percent": {"S 3p": 42, "Cl 3p": 28, "C 2p": 18, "the rest": 12}, "shares_of_the_highest_filled_state_percent": {"S 3p": 70, "Cl 3p": 24, "C 2p": 4, "the rest": 2}, "shares_of_the_lowest_empty_state_percent": {"S 3p": 43, "Cl 3p": 28, "C 2p": 18, "the rest": 12}}, "ground_state": {"method": "r²SCAN+rVV10", "program": "our DFT code", "energy_above_hull_meV_per_atom": 218, "magnetic_order": "none"}, "notes_on_the_results": {"notes": ["Part of C 2p lies far down, among the s bands, which pull its lower mark down to −13.9 eV, and can pull its centre too, which comes out at −6.52 eV, so neither is given as a value.", "Part of S 3p lies far down, among the s bands, which pull its lower mark down to −8.5 eV, so that isn't given as a value.", "The remaining notes are on the crystal's structure and ground state.", "In our tests on crystals of molecules, so narrow a gap in r²SCAN+rVV10 was typically 25 to 40% narrower than HSE06's, which may itself be too narrow."]}, "run_times": {"this_property": ["Our DFT code, r²SCAN+rVV10 single point with density of states (22 atoms, 4×4×4 k-mesh, 448-point k-mesh for the density of states): 55 s on 16 vCPUs (AMD EPYC)."]}}